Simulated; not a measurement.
{"formula": "Ca3MgO4", "space_group": "Cmmm", "property": "point defect", "of": {"defect": "interstitial O"}, "method": {"name": "HSE06 supercell at one k-point, with the atoms held where r²SCAN left them after a search in PBEsol, and corrected for its size", "program": "VASP 6.6.1, with our DFT code for the band gap and the permittivities, and pydefect 0.10.1 for the correction"}, "notes": ["Charges from +2 to −2 were calculated, in a supercell of 72 atoms whose images lie 9.9 Å apart. There, at one mean-value k-point, away from Γ, VASP relaxed 16 defect structures with PBEsol, and then, with r²SCAN, the best at each charge that the defect held. A relaxation stops, often at its first step in the second functional, once it is predicted to gain under 4 meV more in the first or 8 meV in the second, and that gain is counted. One that runs out of steps may have up to 50 meV left. The size correction (after Kumagai and Oba) uses a static permittivity of 16.3 to 19.0 by axis.", "Only its likeliest places were calculated, so a lower one may have been missed. Only the nearest neighbours are listed, so longer bonds may be left out.", "The remaining notes are on the crystal's structure and ground state.", "The gap in r²SCAN is typically 20 to 30% too narrow, by our tests."], "caution": "Some of these results are doubtful; see the notes after them.", "values": {"host_band_gap_eV": 5.61, "stable_charges": [0, -2], "transition_levels": [{"charges": "0/-2", "above_valence_band_eV": 3.48, "below_conduction_band_eV": 2.13}]}, "structure": {"cell": {"a": 6.602, "b": 9.329, "c": 3.302}, "sites": [["Ca", "2a", 0, 0, 0], ["Ca", "4f", 0.25, 0.25, 0.5], ["Mg", "2b", 0.5, 0, 0], ["O", "4h", 0.2641, 0, 0.5], ["O", "4i", 0, 0.2577, 0]], "relaxed_in": "r²SCAN", "starting_structure": "a calculated one from the Alexandria database"}, "ground_state": {"method": "r²SCAN", "program": "our DFT code", "energy_above_hull_meV_per_atom": 85, "magnetic_order": "none"}, "notes_on_the_results": {"notes": ["VASP then ran HSE06 on four of the defect's structures and on the perfect cell, with the atoms held. Those are the states that were stable in r²SCAN or might become so, and the hybrid hasn't tested any other charge. The valence-band top is the perfect cell's highest level, moved by r²SCAN's step from its k-point to the true top, and the gap of 5.6 eV is HSE06's by our DFT code.", "As the Fermi level rises through the gap, the defect's charge goes from 0 to −2. (0/−2) lies 3.48 eV above the valence-band top and 2.13 eV below the conduction-band bottom. It takes more than one electron at once (negative U), and there the charge −1 lies 0.22 eV higher. No positive state was found to be stable in the gap (though the crossing (+1/0) lies only 0.12 eV inside the valence band).", "Counting from the valence-band top, the study from r²SCAN's energies, in the same gap, has (+1/0) at 0.17 eV; (0/−2) at 3.40 eV.", "At a charge of −2, it has 4 Ca at 2.01 to 2.19 Å. At a charge of 0, it has 1 O at 1.49 Å, and one O atom has moved 0.7 Å away from it.", "At a charge of +1, HSE06 leaves a force of 1.4 eV/Å, net of any in the perfect cell, on an atom of a localised state that misses being stable by 0.12 eV, so that state might gain up to some tenths of an eV by relaxing.", "HSE06 often makes so wide a gap too narrow, by a few tenths of an eV or, in the widest, by over 2 eV, so levels may lie further from one edge or both than is given, and one just inside the true gap may be missed."], "on_the_method": {"known_error": "This sort of defect wasn't checked systematically, but donors' levels deeper than 0.1 eV were 0.3 eV from measured ones on average, and anion vacancies' 0.5 eV."}}, "run_times": {"this_property": ["Our DFT code, r²SCAN single point (8 atoms, 96 k-points): 4 s on 4 vCPUs (AMD EPYC).", "Our DFT code, HSE06 single point with band energies (8 atoms, 54 k-points, bands at 1 k-point): 13 s on 16 vCPUs (AMD EPYC).", "Our DFT code, r²SCAN single point with band energies (8 atoms, 225 k-points, bands at 4 k-points): 6 s on 4 vCPUs (AMD EPYC).", "Our DFT code, r²SCAN DFPT Γ-point phonons, permittivity and Born charges with their ground state (8 atoms, 96 k-points, further k-points of its own for the field's response): 14 s on 16 vCPUs (AMD EPYC).", "pydefect, finite-size charge corrections, 18 runs: 2 to 4 s each on 4 vCPUs (AMD EPYC), summing to 47 s.", "Its runs, timed or not, include those on the perfect crystal, and the semilocal search for the defect's structures."]}}